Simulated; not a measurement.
{"formula": "KPbPaS4", "space_group": "Imma", "property": "spin–orbit splittings at the band edges", "method": {"name": "r²SCAN with spin–orbit coupling", "program": "dft", "known_error": "In our tests on 11 semiconductors with no atom heavier than tellurium, r²SCAN's split-off energies were typically 5% under the measured ones (in Carrier and Wei, arXiv:cond-mat/0403409), while its gaps are usually too narrow, and its spin splittings have had only one test against measurement (Sakano et al., arXiv:1205.3005)."}, "notes": ["The bands, and so the gap, were made self-consistent with spin–orbit coupling, with no atom moved.", "The crystal has an inversion, which with time reversal keeps every level twofold, so no band's spins are split.", "Coordinates of k are in the reciprocal axes of the conventional cell.", "The remaining notes are on the crystal's structure and ground state.", "Few compounds of Pa have been made, so a missing competing phase is likelier than usual.", "Without spin–orbit coupling, the gap in r²SCAN+rVV10 of a compound of Pb, Bi or Po can be far wider than the real one, as it is in PbTe and Bi₂Te₃.", "With spin–orbit coupling a gap in r²SCAN+rVV10 is usually too narrow, so it needn't be nearer the real one than the gap without."], "structure": {"cell": {"a": 8.271, "b": 8.551, "c": 12.255}, "sites": [["K", "4e", 0, 0.25, 0.6254], ["Pb", "4a", 0, 0, 0], ["Pa", "4c", 0.25, 0.25, 0.25], ["S", "8h", 0, 0.0468, 0.2414], ["S", "8i", 0.2376, 0.25, 0.0403]], "relaxed_in": "r²SCAN+rVV10", "starting_structure": "a calculated one from the Alexandria database"}, "values": {"r²SCAN_gap_without_the_coupling_eV": 1.77, "r²SCAN_gap_with_the_coupling_eV": 1.53, "valence_top_at": "zone-boundary point k = (0, 0.5, 0.5)", "conduction_bottom_at": "Γ", "valence_spin_splitting_meV": 0, "valence_spin_splitting_coefficient_α_eV_Å": 0, "conduction_spin_splitting_meV": 0, "conduction_spin_splitting_coefficient_α_eV_Å": 0}, "ground_state": {"method": "r²SCAN+rVV10", "program": "dft", "energy_above_hull_meV_per_atom": 51, "magnetic_order": "none"}, "notes_on_the_results": {"notes": ["Without the coupling, neither edge is a threefold level that lies clear of the other bands, so no split-off energy is given."]}, "run_times": {"this_property": ["r²SCAN single point, 2 runs (14 atoms): 9 s (3×3×3 k-mesh) and 18 s (5×5×5 k-mesh) on 4 vCPUs (Intel Xeon).", "r²SCAN single point with band energies (14 atoms, 3×3×3 k-mesh, bands at 55 k-points): 6 s on 16 vCPUs (AMD EPYC).", "r²SCAN single point with band energies, 3 runs (14 atoms, 3×3×3 k-mesh): from 16 s to 18 s (both of those: bands at 22 k-points) on 4 vCPUs (Intel Xeon), summing to 51 s.", "r²SCAN+SOC single point with band energies (14 atoms, 3×3×3 k-mesh, with a search for the band edges over many further k-points): 15 s on 16 vCPUs (Intel Xeon).", "Together these used 11 vCPU-minutes."]}}